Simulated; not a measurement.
{"formula": "RbBiCu2Cl6", "space_group": "R-3", "property": "relaxed structure and formation energy", "method": {"name": "r²SCAN+rVV10", "program": "dft"}, "notes": ["A learned potential took the relaxation's first steps, and DFT finished it. No distortion of lower symmetry was looked for, except any that an order of spins or orbitals brings, so the crystal may be unstable against one.", "The values with spin–orbit coupling rest on a further run, with no atom moved. All the others leave it out. In our tests on four compounds of Pb, formation energies lay 0.12 eV per atom below measured enthalpies on average without the coupling, and 0.03 below with it.", "The hull is built from a list of measured and predicted phases of these elements, in the same method. Most of those were relaxed by a learned potential and then loosely by DFT, which in a few left the potential's cell as it was.", "In our tests the cohesive energies of 22 transition metals missed by 0.4 eV per atom on average, and a compound carries its elements' errors in proportion.", "Without spin–orbit coupling, which lowers free atoms of Tl, Pb, Bi and Po, the cohesive energy is too high.", "The formation energy is relative to bcc Rb, rhombohedral Bi, fcc Cu and Cl₂ molecules.", "Our list of phases has no other structure of this formula, so none was compared.", "r²SCAN binds monovalent Cu in halides too weakly against divalent Cu and the metal, by 0.3 to 0.5 eV for each Cu atom in our tests against measurement. So it makes the real CuCl, CuBr and CuI unstable, and halides with less Cu too stable.", "r²SCAN+rVV10 puts Cu's and Ag's filled d levels too high, so such a compound's gap is typically 1 to 2 eV too narrow, and can close.", "With spin–orbit coupling a gap in r²SCAN+rVV10 is usually too narrow, so it needn't be nearer the real one than the gap without."], "structure": {"cell": {"a": 6.847, "c": 22.061}, "sites": [["Rb", "3a", 0, 0, 0], ["Bi", "3b", 0, 0, 0.5], ["Cu", "6c", 0, 0, 0.2293], ["Cl", "18f", 0.0037, 0.3519, 0.9035]], "relaxed_in": "r²SCAN+rVV10", "before_relaxation": {"source": "a calculated one from the Alexandria database", "space_group": "R-3", "cell": {"a": 7.058, "c": 22.013}, "sites": [["Rb", "3a", 0, 0, 0], ["Bi", "3b", 0, 0, 0.5], ["Cu", "6c", 0, 0, 0.2347], ["Cl", "18f", 0.0012, 0.3701, 0.9063]]}}, "values": {"formation_energy_eV_per_atom": -1.169, "energy_above_hull_meV_per_atom": 72, "cohesive_energy_eV_per_atom": 3.12, "band_gap_eV": 2.31, "gap_is_direct": true, "least_direct_gap_eV": 2.31, "density_g_per_cm3": 3.53, "volume_Å3_per_atom": 29.85, "magnetic_order": "none", "formation_energy_with_spin_orbit_eV_per_atom": -1.13, "band_gap_with_spin_orbit_eV": 1.46, "least_direct_gap_with_spin_orbit_eV": 1.46, "dimensions_of_bonding": 3, "is_polar": false, "nearest_neighbours_Å": {"Cu–Cl": 2.21, "Bi–Cl": 2.73, "Rb–Cl": 3.21}, "neighbours": {"Rb": "6 Cl at 3.21 Å [RbCl₆ octahedron, angles 81 to 99°]", "Bi": "6 Cl at 2.73 Å [BiCl₆ octahedron]", "Cu": "3 Cl at 2.21 Å [CuCl₃ trigonal plane]", "Cl": "1 Cu at 2.21 Å, 1 Bi at 2.73 Å (Cu–Cl–Bi 115°) and 1 Rb at 3.21 Å"}, "lowest_mixture_of_other_formulas": [{"formula": "Cu3Cl4", "space_group": "I-42m", "share_of_atoms": 0.35, "formation_energy_eV_per_atom": -0.725, "structure_is_from": "OQMD"}, {"formula": "RbBi2Cl7", "space_group": "P-1", "share_of_atoms": 0.333, "formation_energy_eV_per_atom": -1.485, "structure_is_by_analogy": true}, {"formula": "Rb2BiCl5", "space_group": "Pnma", "share_of_atoms": 0.267, "formation_energy_eV_per_atom": -1.843, "structure_is_from": "Alexandria"}, {"formula": "Cu", "share_of_atoms": 0.05}], "energy_above_that_mixture_meV_per_atom": 72}, "notes_on_the_results": {"notes": ["Through its 6 Cl, Bi shares corners with 6 Cu. Through its 3 Cl, Cu shares corners with 3 Bi. That count leaves out Rb.", "No moments survive from a start with parallel spins.", "The band gap is direct, at the zone-boundary point k = (0, 0, 1.5). Here k is in the reciprocal axes of the conventional cell."], "on_the_method": {"known_error": "On compounds with a large volume per atom in our tests, it missed measured formation enthalpies by 0.06 eV per atom and volumes by 1.7% on average. Its competing phases and elements may have used any of our builds. Put on one zero, their energies agreed within 0.13 meV per atom in nine of ten, but about one magnetic run in fifty ended in another state."}}, "run_times": {"relaxation_and_ground_state": ["The learned potential PET-MAD, first guess at the structure, which DFT may not use (10 atoms): 11 s on 4 vCPUs (AMD EPYC).", "r²SCAN+rVV10 single point, 2 runs (10 atoms): 7 s (25 k-points) and 13 s (36 k-points, spin-polarised) on 4 vCPUs (Intel Xeon).", "r²SCAN+rVV10 single point (10 atoms, 196 k-points): 9 s on 16 vCPUs (Intel Xeon).", "r²SCAN+rVV10 relaxation (10 atoms, 36 k-points, 4 steps): 18 s on 4 vCPUs (Intel Xeon).", "r²SCAN+rVV10 single point with band energies (10 atoms, 36 k-points, bands at 50 k-points): 11 s on 16 vCPUs (Intel Xeon).", "r²SCAN+rVV10 single point with band energies (10 atoms, 36 k-points, bands at 26 k-points): 21 s on 4 vCPUs (Intel Xeon).", "r²SCAN+rVV10+SOC single point with band energies, 2 runs (10 atoms, 25 k-points): 8 s (bands at 6 k-points) and 9 s (with a search for the band edges over many further k-points) on 16 vCPUs (Intel Xeon).", "Together these used 15 vCPU-minutes."]}}